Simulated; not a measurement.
{"formula": "SrCa5O6", "space_group": "C2/m", "property": "point defect", "of": {"defect": "interstitial Sr"}, "method": {"name": "r²SCAN supercell at one k-point, searched from several starting structures in PBEsol, corrected for its size, and set against HSE06's band edges", "program": "VASP 6.6.1, with our DFT code for the band edges and the permittivity, and pydefect 0.10.1 for the correction", "known_error": "This sort of defect wasn't checked systematically, but donors' levels deeper than 0.1 eV were 0.4 eV from measured ones on average, and anion vacancies' 0.6 eV; formation energies were 0.5 eV off for Schottky and Frenkel pairs, nearly all in halides, and a like calculation of neutral oxygen vacancies was 0.8 eV off."}, "notes": ["Charges from +2 to −2 were calculated, in a supercell of 60 atoms whose images lie 9.7 Å apart. There, at one mean-value k-point, away from Γ, VASP relaxed eleven defect structures with PBEsol, and then, with r²SCAN, the best at each charge that the defect held. A relaxation stops, often at its first step in the second functional, once it is predicted to gain under 4 meV more in the first or 8 meV in the second, and that gain is counted. One that runs out of steps may have up to 50 meV left. The size correction (after Kumagai and Oba) uses a static permittivity of 15.3 to 15.6 by axis.", "Only its likeliest places were calculated, so a lower one may have been missed. Only the nearest neighbours are listed, so longer bonds may be left out. HSE06 often makes so wide a gap too narrow, by a few tenths of an eV or, in the widest, by over 2 eV, so levels may lie further from one edge or both than is given, and one just inside the true gap may be missed. The edges' error also passes into the formation energies of charged states, and of those with a shallow or localised carrier.", "The remaining notes are on the crystal's structure and ground state.", "The gap in r²SCAN is typically 20 to 30% too narrow, by our tests."], "caution": "Some of these results are doubtful; see the notes after them.", "structure": {"cell": {"a": 5.954, "b": 10.314, "c": 5.949, "beta": 109.48}, "sites": [["Sr", "2a", 0, 0, 0], ["Ca", "2d", 0, 0.5, 0.5], ["Ca", "4g", 0, 0.3334, 0], ["Ca", "4h", 0, 0.1683, 0.5], ["O", "4i", 0.2582, 0, 0.7435], ["O", "8j", 0.2433, 0.3281, 0.7462]], "relaxed_in": "r²SCAN", "starting_structure": "a calculated one from the Alexandria database"}, "values": {"host_band_gap_eV": 5.19, "stable_charges": [2], "further_charges_may_be_stable": true, "transition_levels": [], "formation_energy_with_fermi_level_at_valence_band_top_eV": {"+2": -0.3}, "formation_energy_with_fermi_level_in_mid_gap_eV": 4.9, "growth_for_these_energies": {"favours_the_defect": "most", "chemical_potentials_from_elements_at_0_K_eV": {"Sr": 0.0}, "in_equilibrium_with": ["the phases into which the crystal would decompose, in its place", "elemental Sr"]}, "opposite_growth": {"chemical_potentials_from_elements_at_0_K_eV": {"Sr": -4.85}, "in_equilibrium_with": ["the phases into which the crystal would decompose, in its place", "O₂ gas at 1000 K and 1 bar", "solid SrO from the Materials Project"], "adds_to_formation_energy_eV": 4.85}}, "ground_state": {"method": "r²SCAN", "program": "our DFT code", "energy_above_hull_meV_per_atom": 19, "magnetic_order": "none"}, "notes_on_the_results": {"notes": ["Aligned by the mean electrostatic potential, HSE06's valence-band top lies 0.73 eV below r²SCAN's, and its conduction-band bottom 0.38 eV above r²SCAN's, whose gap is 4.09 eV with the supercell's settings. Unless it is said below, a deep level stays put while those edges move, so its depth changes by that edge's shift.", "At a charge of −1 the electron has a wide orbital made of the band's own states, so that electron's energy is counted from the conduction-band bottom, and moves with it from r²SCAN to HSE06.", "At a charge of +2, it has 4 O at 2.23 Å and 4 Ca at 2.61 to 2.64 Å. At a charge of −1, with one unpaired electron and 30% of the atoms' spin on one Sr and three Ca, it has 4 O at 2.28 Å and 4 Ca at 2.54 to 2.57 Å.", "At a charge of −2 it or the atoms near it can rearrange, but the best such structure that was found misses being stable by 0.42 eV where it comes nearest: it has 4 O at 2.29 to 2.35 Å, 3 Ca at 2.50 to 2.53 Å and 1 Sr at 2.59 Å.", "These energies put the crystal 19 meV per atom above its competing phases of other formulas, which is within the functional's error, so it is taken as level with them, which narrows the chemical potentials' range or fixes them.", "At a charge of −1 the defect can capture a hole from the valence-band top, which frees 4.99 eV. Its luminescence isn't settled, since its level (0/−1) turns on whether one of its orbitals moves with a band edge, which is in doubt, so these numbers are only for information. The atoms then move, by 2.3 amu^½ Å in mass-weighted distance, and give 0.35 eV to phonons, so the emission peaks at 4.63 eV. Of that relaxation, 0.34 eV is the correction for the cell's size, mostly for the ions' polarisation beyond it. The motion and its forces are only those within the cell. They relax too little within the cell for the phonons' energy to be told from noise, but by a classical estimate the band is 0.32 eV wide at half its height at 300 K. As it came, that energy is 83 meV, for a Huang–Rhys factor of 4.3, which is only for information. The two states' parabolas cross 15.2 eV up, which is the classical barrier to capture without light. Any error in HSE06's gap passes into these energies. This capture is at the level (0/−1), 4.99 eV above the valence-band top and 0.21 eV below the conduction-band bottom. That isn't among the levels above, since the state at a charge of 0 misses being stable by 0.01 eV where it comes nearest. In that state, it has 4 O at 2.25 Å and 4 Ca at 2.57 to 2.61 Å.", "At a charge of −1 the defect has more electrons than its kind usually holds. The extra electrons may be trapped on the host's atoms beside it, and no run shows whether they would be lower if trapped far away.", "These further numbers aren't settled. By r²SCAN's own states, at +2, 0, −1 and −2, (+2/−1) lies 0.19 eV below the conduction-band bottom. A carrier in a wide orbital is counted from its band edge there, and moves with it from r²SCAN to HSE06. The energy of an electron in a wide orbital depends on the cell. At its one k-point, the perfect crystal's lowest empty level lies 0.28 eV above the conduction-band bottom. At a charge of +1 the search for a trapped electron found one that is bound by 0.82 eV, but only 18% of it lies on its leading atom. The distortion that traps the electron costs 0.91 eV, so that its light would peak at 3.46 eV.", "A charge more negative than 0 would be unusual for this defect, and isn't counted. Whether a charge more negative than +2 is stable isn't known, since that turns on an energy that this method can't give.", "These numbers aren't settled, and are only for information. With the Fermi level at the valence-band top, the formation energy came out at 9.71 eV at a charge of 0, 14.70 eV at −1 and 20.31 eV at −2. Counted from the valence-band top, the runs put the level (+2/−1) at 5.00 eV.", "O₂ is taken as no richer than at 1000 K and 1 bar, and all else is at 0 K. With the Fermi level less than 0.15 eV above the valence-band top its energy is below zero, so it would form until it had pushed the Fermi level back."]}, "run_times": {"this_property": ["Our DFT code, r²SCAN single point (12 atoms, 60 k-points): 9 s on 4 vCPUs (AMD EPYC).", "Our DFT code, HSE06 single point with band energies (12 atoms, 36 k-points, bands at 1 k-point): 34 s on 16 vCPUs (AMD EPYC).", "Our DFT code, r²SCAN single point with band energies (12 atoms, 5×5×5 k-mesh, bands at 4 k-points): 13 s on 4 vCPUs (AMD EPYC).", "Our DFT code, r²SCAN DFPT Γ-point phonons, permittivity and Born charges with their ground state (12 atoms, 60 k-points, further k-points of its own for the field's response): 26 s on 16 vCPUs (AMD EPYC).", "pydefect, finite-size charge corrections, 16 runs: 2 to 4 s each on 4 vCPUs, summing to 47 s.", "Its runs, timed or not, include those on the perfect crystal, and any on an element, but not those behind its hull of competing phases."]}}